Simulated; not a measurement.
{"formula": "CaZrRuO6", "space_group": "P-31c", "property": "lattice thermal conductivity", "of": {"temperature_K": 600}, "method": {"name": "the phonons' Boltzmann equation with three-phonon, four-phonon and isotope scattering but none by electrons or spins, and wave-like tunnelling between branches, on forces from r²SCAN", "program": "The DFT code, phono3py 4.13 and FourPhonon 1.3, with our own scripts for the force constants", "known_error": "In our tests near 300 K, some in PBEsol, crystals that were too anharmonic for this method or had imaginary modes came out at 0.3 to 4 times the measured value."}, "notes": ["The crystal is taken as perfectly ordered, and any mixing of its elements on one kind of site, as in a solid solution, would usually lower the conductivity, and greatly if their masses differ widely.", "The supercells' electrons are smeared by 0.2 eV, which weakens any anomaly that comes from the Fermi surface.", "Wavevectors q are in the reciprocal axes of the conventional cell.", "The remaining notes are on the crystal's structure and ground state.", "Without a U, r²SCAN can turn an insulating oxide or halide with moments into a metal.", "r²SCAN can give a metal moments that are too large, or that the real one lacks, and can choose the wrong order."], "caution": "Some of these results are doubtful; see the notes after them.", "structure": {"cell": {"a": 5.305, "c": 9.761}, "sites": [["Ca", "2b", 0, 0, 0], ["Zr", "2c", "1/3", "2/3", 0.25], ["Ru", "2d", "2/3", "1/3", 0.25], ["O", "12i", 0.0246, 0.3764, 0.6404]], "relaxed_in": "r²SCAN", "starting_structure": "a calculated one from the Alexandria database"}, "values": {"conductivity_W_per_m_K": null}, "ground_state": {"method": "r²SCAN", "program": "dft", "energy_above_hull_meV_per_atom": 120, "magnetic_order": "ferromagnetic"}, "notes_on_the_results": {"notes": ["The conductivity isn't settled, since at 600 K the calculated widths of its phonons are on average 10.1% of their frequencies, and we trust this perturbation theory only up to 8%. The fitted force constants give no imaginary phonon.", "The solution itself came to 1.52 W/(m K), as a mean over directions. That and the figures below may be far off, and count as no values. In our tests, crystals that were too anharmonic mostly came out at 0.4 to 0.9 times their measured conductivities, but CuI at 4 times. The force constants were fitted to the forces in 78 randomly displaced supercells, without the long-range forces of Born charges, which need a gap.", "By direction, the solution came to 1.69 W/(m K) in the plane of a and b, and 1.19 along c.", "The forces are those of the ferromagnetic state that was calculated, at 0 K. Heat that the spins carry is left out, and so is their scattering of phonons. That scattering would lower the lattice's part, above all where the spins are disordered. In r²SCAN the crystal has no gap, or one of under 0.1 eV. Heat that electrons carry, which is most of a good metal's, is left out, and so is their scattering of phonons. In our test, InAs, InSb and black phosphorus, whose calculated gaps are under 0.1 eV, came within 13% of their measured conductivities. Cu, TiC and θ-TaN came within 15% of the lattice's part in published calculations that have that scattering, but W was 4 times as high. Al was about 2 to 3.5 times as high as published even without it. TiN, HfN, TaC and NbC, which were checked for their high values, were 4 to 9 times as high as published lattice parts.", "The heat capacity is 2.93 MJ/(m³ K). In displacements as large as classical thermal motion's, the cubic forces are 23% of the harmonic ones. The strongest bonds set that figure, which says little of a loosely held atom. Over all the modes, most of which carry little heat, the phonons' widths are on average 10.1% of their frequencies. Four-phonon collisions make 24% of the scattering of those that carry the heat.", "Half of the heat is carried by phonons below 56 cm⁻¹, and nine tenths below 185, in a spectrum that reaches 689. Half is carried by free paths of over 11 nm, in modes that hold 0.39% of the heat capacity. Half is carried by phonons that are faster than 2.7 km/s, and half by those that live longer than 5.0 ps. These medians follow whichever modes still carry the heat, so more scattering can raise them.", "By frequency, in steps of 50 cm⁻¹ from zero, the shares of the heat are 44, 33, 9, 6, 1, 2 and 1%, with 4% above 350. By branch, counted from the lowest at each wavevector, the first 6 carry 25, 18, 7, 17, 2 and 2%, and the other 48 together 29%.", "These are the 8 modes with the largest shares of the heat on this mesh of 405 wavevectors, each with its number of equivalent wavevectors, its frequency, speed and lifetime, and their joint share: branch 4 at q = (1/9, 0, 0), ×6, 57 cm⁻¹, 6.8 km/s, 5.7 ps, 13.1%; branch 1 at q = (1/9, 0, 1/5), ×12, 30 cm⁻¹, 2.7 km/s, 11 ps, 6.8%; branch 2 at q = (1/9, 0, 1/5), ×12, 34 cm⁻¹, 3.3 km/s, 6.5 ps, 6.0%; branch 1 at q = (1/9, 0, 0), ×6, 23 cm⁻¹, 2.6 km/s, 16 ps, 5.5%; branch 2 at q = (1/9, 0, 0), ×6, 31 cm⁻¹, 3.7 km/s, 7.1 ps, 4.9%; branch 3 at q = (0, 0, 1/5), ×2, 31 cm⁻¹, 4.4 km/s, 14 ps, 4.0%; branch 1 at q = (1/9, 0, 2/5), ×12, 43 cm⁻¹, 2.4 km/s, 8.0 ps, 3.0%; branch 4 at q = (1/9, 0, 1/5), ×12, 64 cm⁻¹, 5.6 km/s, 1.1 ps, 3.0%. The modes nearest Γ also stand for the longer waves that the mesh misses, so their shares, and those of the lowest frequencies, depend on the mesh. The four-phonon rates are sampled at random, so the lifetime and share of a mode that is scattered mostly that way can be far off.", "It would be 27% higher without four-phonon scattering, the same with one isotope of each element, and the same by relaxation times, which treat every collision as resisting the flow. Tunnelling between modes gives 37% of it, or 0.57 W/(m K), which is left out of the shares of the heat above. Our own correction for the longest sound waves, which phono3py's mesh samples poorly, gives 12% of the conductivity. In grains of 100 nm, whose walls scatter every phonon, it is 1.36 W/(m K), or 89% as much. That includes 0.57 W/(m K) of tunnelling, which was calculated again with the walls' scattering added to the modes' widths. Of the heat in those grains, tunnelling aside, half is carried below 57 cm⁻¹ and nine tenths below 203, and the lowest three branches carry 47%. With tunnelling, the conductivity within such a grain is 1.52 W/(m K) along a, 1.52 along b and 1.06 along c. Tunnelling isn't calculated again for the mean values without four-phonon scattering and with one isotope of each element, but is held at 0.57 W/(m K).", "By the fitted force constants, the lowest optical mode at Γ is 55 cm⁻¹, moving the atoms mostly along c, with 55% of its kinetic energy on Zr and 38% on Ru; and the lowest mode of the waves that double the cell, at M, is 37 cm⁻¹, with 67% of its kinetic energy on Zr, 17% on Ca and 15% on O. Under 40 cm⁻¹ the fit can be off by tens of cm⁻¹, and can hide a weak instability. A mode can be low because its atoms are heavy, so these shares needn't show which atom is held most loosely.", "At 600 K its phonons are strongly damped. Heat then also shifts their frequencies, which is left out, and can change the value by a third or more.", "A separate calculation of its harmonic spectrum, by frozen waves, found no imaginary mode at its own wavevectors.", "The remaining notes are on the crystal's structure and ground state.", "The Ru ions lie on a symmetry axis and, by a rough count from the net moment, may have their d level partly filled. Uniform strains that split it led to no clearly lower state, but no run started from a Jahn–Teller distortion that alternates from ion to ion. So r²SCAN could have missed a gap that needs such a distortion, or an order of the orbitals or charges.", "The ground state leaves out spin–orbit coupling, which is strong on Ru, and can change or remove the moments, and with them the order and any gap."]}, "run_times": {"this_property": ["Drawing of randomly displaced supercells: 2 s on 4 vCPUs (Intel Xeon).", "r²SCAN single point, 82 runs (spin-polarised): from 26 s (54 atoms, 3×3×3 k-mesh) to 4.5 min (90 atoms, 30 k-points) on 16 vCPUs, summing to 2.0 h.", "phono3py and FourPhonon, phonon Boltzmann transport with three-phonon scattering and randomly sampled four-phonon processes, after a fit of force constants to given forces (18 atoms, 405 three-phonon q-points): 3.7 min on 16 vCPUs (AMD EPYC).", "Together these used 33 vCPU-hours."]}}